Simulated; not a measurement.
{"formula": "YRhAu2", "space_group": "P4/mmm", "property": "orbital make-up of the electronic states", "method": {"name": "r²SCAN, with Löwdin's projections of the states", "program": "our DFT code", "known_error": "In our tests on 61 crystals, our DFT code and VASP agreed within 0.05 eV on a centre and 1 point on a share nine times in ten, but another choice of orbitals often changes a share by 10 to 60% of itself, and typically moves a centre by 0.1 eV, or by 0.3 for an early metal's d and 0.7 for a metal's p."}, "notes": ["Our DFT code projects the states on free atoms' orbitals, made orthogonal by Löwdin's method, and our own script averages over energy, so counts and shares are approximate.", "A shell's centre is the mean energy of the middle 80% of its filled states, over all its element's atoms, and its marks are the means around their 10% and 90% points. Its count includes its share of the bonds, so a formally empty shell has one too.", "Energies are from the Fermi level, and states are counted down to −12 eV, or −17 for Y 4d. A shell may have gaps between its marks, so its centre is a mean and needn't be a level. Weight in a distant band can pull a mark far out, and the centre too.", "Densities of states are of both spins, and are converged to about 5%, except beside narrow peaks and in dips. Those at the Fermi level are averaged over about 0.1 eV, so beside a steep edge they take in its tail.", "The d shell of Y is wide enough to take in part of the neighbours' states, so its weight in the filled states and at the Fermi level can be too high.", "These states are calculated without spin–orbit coupling, which would split Au 5d."], "caution": "Some of these results are doubtful; see the notes after them.", "structure": {"cell": {"a": 4.081, "c": 4.349}, "sites": [["Y", "1a", 0, 0, 0], ["Rh", "1c", 0.5, 0.5, 0], ["Au", "2e", 0, 0.5, 0.5]], "relaxed_in": "r²SCAN", "starting_structure": "a calculated one from the Alexandria database"}, "values": {"filled_shells": {"Y 4d": {"electrons_per_atom": 2.1, "centre_eV": -3.61, "lower_mark_eV": -6.4, "upper_mark_eV": -1.1}, "Rh 4d": {"electrons_per_atom": 8.5, "centre_eV": -2.16, "lower_mark_eV": -4.3, "upper_mark_eV": -1.2}, "Au 5d": {"electrons_per_atom": 9.6, "centre_eV": -5.22, "lower_mark_eV": -6.5, "upper_mark_eV": -3.3}}, "states_at_the_fermi_level_per_eV_per_atom": 0.14, "mean_states_per_eV_per_atom_in_ranges_from_the_fermi_level": {"−1.5 to 0 eV": 0.46, "−0.3 to 0 eV": 0.14, "0 to 0.3 eV": 0.14, "0 to 1.5 eV": 0.51}, "shares_at_the_fermi_level_percent": {"Au 5d": 17, "Y 4d": 16, "Rh 4d": 12, "the rest": 55}, "states_at_the_fermi_level_per_eV_per_atom_of_its_element": {"Y 4d": 0.09, "Rh 4d": 0.068, "Au 5d": 0.046}}, "ground_state": {"method": "r²SCAN", "program": "our DFT code", "energy_above_hull_meV_per_atom": 0, "magnetic_order": "none"}, "notes_on_the_results": {"notes": ["Within 1.5 eV of the Fermi level the density of states, per eV and atom and averaged over about 0.1 eV, is highest (1.13) at the lower end of that range. Within 1.5 eV of the Fermi level it is lowest (0.13) at −0.40 eV.", "The rest of the states lies in shells that aren't named, such as most elements' outer s, or in no orbital, as between the atoms. At the Fermi level it is so large that the named shells are a poor description. Most metals' empty p shells aren't projected on, so their neighbours' counts and shares take in part of that weight."]}, "run_times": {"this_property": ["Our DFT code, r²SCAN single point with density of states (4 atoms, 648 k-points, 3,840-point k-mesh for the density of states): 17 s on 4 vCPUs (AMD EPYC)."]}}